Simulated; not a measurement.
{"formula": "MgMnSiO5", "space_group": "P-1", "property": "effective masses", "method": {"name": "r²SCAN+U without spin–orbit coupling or phonons, as the bare bands' conductivity masses, averaged over each edge's carriers at 300 K", "program": "The DFT code and BoltzTraP2 26.3.1"}, "notes": ["A carrier's mass is the harmonic mean over directions.", "The distance to the next band is the least at one k-point, among the states within 0.1 eV of the edge.", "The moments are held in their order, which a real crystal may have lost at 300 K. Another order, even of nearly the same energy, can halve or double a heavy mass.", "These masses can depend strongly on the U, and with the same U two codes differed by a quarter in one of our tests. Real carriers in such a crystal may hop as small polarons, which are left out.", "The remaining notes are on the crystal's structure and ground state.", "In our tests on oxides, the gap in r²SCAN with a U missed measured ones by 0.5 eV on average, and was about as often too wide as too narrow.", "r²SCAN+U can choose the wrong magnetic order, or give one to a crystal that really has none."], "caution": "Some of these results are doubtful; see the notes after them.", "values": {"electron_mass_mₑ": 9.2, "electron_masses_by_direction_mₑ": {"at 16° from c": 6.3, "at 7° from a": 9.9, "at 11° from the normal to the ac plane": 15}, "electron_density_of_states_mass_mₑ": 7.1, "effective_density_of_conduction_states_at_300_K_per_cm3": 4.8e+20, "distance_to_the_next_conduction_band_of_its_spin_eV": 0.2, "hole_mass_mₑ": 6.7, "hole_masses_by_direction_mₑ": {"at 9° from [11−1]": 3.1, "at 19° from the normal to the bc plane": 14, "at 28° from b": 19}, "hole_density_of_states_mass_mₑ": 10, "effective_density_of_valence_states_at_300_K_per_cm3": 8.5e+20, "distance_to_the_next_valence_band_of_its_spin_eV": 0.01}, "structure": {"cell": {"a": 5.048, "b": 5.312, "c": 6.763, "alpha": 105.61, "beta": 101.21, "gamma": 108.28}, "sites": [["Mg", "2i", 0.3508, 0.7117, 0.2702], ["Mn", "1a", 0, 0, 0], ["Mn", "1b", 0, 0, 0.5], ["Si", "2i", 0.3086, 0.6789, 0.757], ["O", "2i", 0.025, 0.6493, 0.8448], ["O", "2i", 0.1036, 0.9348, 0.2507], ["O", "2i", 0.2979, 0.3715, 0.6154], ["O", "2i", 0.3019, 0.8677, 0.5982], ["O", "2i", 0.4007, 0.2081, 0.0375]], "relaxed_in": "r²SCAN+U (U = 1.7 eV on Mn)", "starting_structure": "a calculated one from the Alexandria database"}, "ground_state": {"method": "r²SCAN+U", "program": "dft", "energy_above_hull_meV_per_atom": 62, "magnetic_order": "antiferromagnetic"}, "notes_on_the_results": {"notes": ["The magnetic cell is twice as large as the crystal's primitive cell. That folds the bands, so the next band can be the same one, brought from another wavevector."], "on_the_method": {"known_error": "We have no test on magnets or on bands as narrow as its electrons' and holes', whose masses depend strongly on the functional and the U, and whose real carriers often hop as small polarons."}}, "run_times": {"this_property": ["r²SCAN+U single point with band energies, 5 runs (32 atoms, 120 k-points, spin-polarised): from 25 s (bands at 1 k-point) to 1.7 min (bands at 320 k-points) on 16 vCPUs (AMD EPYC), summing to 5.2 min.", "BoltzTraP2, band interpolation and Boltzmann transport (32 atoms, 16 bands, 359 irreducible k-points): 5 s on 4 vCPUs (AMD EPYC).", "Together these used 84 vCPU-minutes."]}}